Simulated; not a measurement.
{"formula": "Sr6Sb2PS", "space_group": "P2_1/c", "property": "Bader charges", "method": {"name": "r²SCAN+rVV10, with Bader's analysis of the density", "program": "our DFT code", "known_error": "In our tests on over 100 crystals, our DFT code's and VASP's mean charges of an element differed by 0.01 e in the median, and by about 0.3 e at most, in perchlorates, where our DFT code's match a calculation with all the electrons."}, "notes": ["A Bader charge is not an oxidation state: in a salt it's usually smaller, and in an alloy it also counts how the atoms share the space.", "Our own script averages the atoms' charges, and gives any maximum of the density on a bond between two like atoms of a non-metal or metalloid to those atoms.", "Electrons between the atoms, as in an electride, count as an atom's unless the density has a maximum there.", "The values leave out spin–orbit coupling."], "caution": "The crystal's structure or ground state is in some doubt; see the notes after the results.", "structure": {"cell": {"a": 7.524, "b": 8.509, "c": 13.288, "beta": 124.31}, "sites": [["Sr", "4e", 0.124, 0.0458, 0.2496], ["Sr", "4e", 0.2385, 0.6933, 0.0603], ["Sr", "4e", 0.382, 0.1871, 0.0617], ["Sb", "4e", 0.2889, 0.0943, 0.7479], ["P", "2a", 0, 0, 0], ["S", "2d", 0.5, 0, 0.5]], "relaxed_in": "r²SCAN+rVV10", "starting_structure": "a calculated one from the Alexandria database"}, "values": {"mean_charges_e": {"Sr": 1.37, "Sb": -2.2, "P": -2.16, "S": -1.65}, "mean_basin_volumes_Å3": {"Sr": 23.2, "Sb": 65.1, "P": 43.9, "S": 38.1}}, "ground_state": {"method": "r²SCAN+rVV10", "program": "our DFT code", "energy_above_hull_meV_per_atom": 94, "magnetic_order": "ferromagnetic", "kind_of_order_is_decided_in_this_method": false}, "notes_on_the_results": {"notes": ["The remaining notes are on the crystal's structure and ground state.", "DFT often gives a metal weak moments that the real one lacks, so this one's may not be real."]}, "run_times": {"this_property": ["Our DFT code, r²SCAN+rVV10 single point with Bader charges (20 atoms, 140 k-points, spin-polarised): 88 s on 16 vCPUs (Intel Xeon)."]}}